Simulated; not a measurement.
{"formula": "Ca3Fe2Si3O12", "space_group": "Ia-3d", "property": "relaxed structure and ground state", "method": {"name": "B3LYP", "program": "dft", "in_general": "The crystal is relaxed with density functional theory in a plane-wave PAW code, using B3LYP, a hybrid functional that was fitted to molecules, with a fifth of exact exchange, with spin. DFT starts from a learned potential's guess (PET-MAD or PET-OMat) where that lies near the starting structure, and from the starting structure too where the guess goes far. A few collinear magnetic orders are tried wherever a moment survives, and the relaxation keeps the starting symmetry unless such an order lowers it. All this is at 0 K, for perfectly ordered crystals, without zero-point energy, spin–orbit coupling, a Hubbard U or long-range dispersion forces. Here r²SCAN relaxes each crystal first and searches its magnetic orders. B3LYP then relaxes it again on a coarser k-mesh, and its energy is corrected to the usual mesh by the change that r²SCAN shows between the two. In HSE06, where we tested it, that leaves an error of about 2 meV per atom in an insulator, and up to 20 in a metal. Where both functionals give a crystal no moments and a gap of over 0.15 eV, and r²SCAN shows that the coarser mesh displaces its structure, that is corrected in the same way."}, "values": {"volume_Å3_per_atom": 11.23, "density_g_per_cm3": 3.76, "formation_energy_eV_per_atom": -2.898, "band_gap_eV": 3.85, "least_direct_gap_eV": 3.85, "magnetic_order": "antiferromagnetic", "net_spin_moment_μB_per_formula_unit": 0.0, "largest_atomic_spin_moment_μB": 4.05}, "structure": {"cell": {"a": 12.156}, "sites": [["Ca", "24c", 0.125, 0, 0.25], ["Fe", "16a", 0, 0, 0], ["Si", "24d", 0.375, 0, 0.25], ["O", "96h", 0.0396, 0.0477, 0.6559]], "relaxed_in": "B3LYP", "starting_structure": "a measured one from the Crystallography Open Database", "before_relaxation": {"space_group": "Ia-3d", "cell": {"a": 12.064}, "sites": [["Ca", "24c", 0.125, 0, 0.25], ["Fe", "16a", 0, 0, 0], ["Si", "24d", 0.375, 0, 0.25], ["O", "96h", 0.0393, 0.0486, 0.6554]]}}, "measured": ["Measured at an unlisted temperature: a = 12.064 Å (Pilati et al., Acta Crystallographica B, 1996; COD 2101484). The relaxed volume is 2.3% larger. In the measured cell, the relaxed fractional coordinates put every atom within 0.02 Å of its measured place."], "notes_on_the_results": {"notes": ["Relaxed Ca₃Fe₂Si₃O₁₂: space group Ia-3d, 80 atoms in the primitive cell, 11.23 Å³ per atom, 3.76 g/cm³", "Neighbours: Ca has 8 O (4 at 2.38 and 4 at 2.53 Å). Fe has 6 O at 2.04 Å [FeO₆ octahedron]. Si has 4 O at 1.65 Å [SiO₄ tetrahedron, angles 102 to 113°]. O has 1 Si at 1.65 Å, 1 Fe at 2.04 Å (Si–O–Fe 134°) and 2 Ca at 2.38 and 2.53 Å. The shortest Ca–Si distance is 3.04 Å, Ca–Fe 3.40 Å, Fe–Si 3.40 Å, Ca–Ca 3.72 Å and Si–Si 3.72 Å.", "Formation energy: −2.898 eV per atom, from fcc Ca (space group Fm-3m), ferromagnetic bcc Fe (space group Im-3m), Si (space group Fd-3m) and O₂ molecules.", "Magnetism: antiferromagnetic, with no net moment. Spins are opposed in half of the Fe–Fe pairs at 5.26 Å and in 2/3 at 6.08 Å. The moments within atomic spheres, whose radii are about 0.4 of each atom's shortest bond and so grow with it, are Fe ±4.05, O ±0.09 μB. r²SCAN searched the magnetic orders from 15 collinear starts, and its best with opposed spins was then relaxed in B3LYP, as were parallel spins. In B3LYP it lies 12.8 meV per Fe below them. The hybrid's coarser k-mesh shifts r²SCAN's own difference between the two by 10 meV per Fe, and may shift the hybrid's by much of that. So that difference isn't given as the energy between orders. In r²SCAN itself, the best order with opposed spins lies 10.1 meV per Fe below parallel spins.", "r²SCAN had relaxed the crystal to 10.98 Å³ per atom.", "Band gap (B3LYP): 3.85 eV, direct, at Γ. The valence bands are as high at N, to within 0.01 eV. On this structure r²SCAN's gap is 1.99 eV, and direct."]}, "run_times": {"this_calculation": ["The learned potential PET-OMat, first guess at the structure, which DFT may not use (80 atoms): 8 s on 4 vCPUs (Intel Xeon).", "r²SCAN single point, 21 runs (80 atoms, spin-polarised): from 12 s (2×2×2 k-mesh, light settings) to 4.6 min (4×4×4 k-mesh) on 16 vCPUs, summing to 17 min.", "r²SCAN single point, 3 runs (80 atoms): from 14 s (2×2×2 k-mesh, light settings) to 24 s (2 k-points, spin-polarised) on 4 vCPUs (AMD EPYC), summing to 61 s.", "r²SCAN relaxation (80 atoms, 3×3×3 k-mesh, spin-polarised, 5 steps): 46 s on 16 vCPUs (Intel Xeon).", "B3LYP single point, 2 runs (80 atoms, 2 k-points, spin-polarised): 44 to 52 s each on 16 vCPUs (AMD EPYC).", "B3LYP single point (80 atoms, 2×2×2 k-mesh, spin-polarised): 75 s on 32 vCPUs (AMD EPYC).", "PBEsol+U single point (80 atoms, 2×2×2 k-mesh, spin-polarised): 15 s on 16 vCPUs (AMD EPYC).", "PBEsol+U single point (80 atoms, 2×2×2 k-mesh, spin-polarised): 26 s on 4 vCPUs (AMD EPYC).", "B3LYP single point, 2 runs (80 atoms, 2 k-points, spin-polarised): 6.0 to 9.3 min each on 16 vCPUs.", "B3LYP relaxation, 2 runs (80 atoms, 2 k-points, spin-polarised, 5 steps): 1.8 to 2.0 min each on 16 vCPUs.", "r²SCAN single point with band energies, 2 runs (80 atoms, 4×4×4 k-mesh, spin-polarised): 76 s (bands at 13 k-points) and 1.9 min (bands at 14 k-points) on 16 vCPUs (Intel Xeon).", "Together these used 12 vCPU-hours."]}}